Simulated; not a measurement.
{"formula": "Mn2ZnAs2", "space_group": "C2", "property": "the gap and the moments in a hybrid functional", "method": {"name": "a hybrid functional, starting from the crystal as relaxed in r²SCAN", "program": "dft", "settings": {"hybrid": "r2SCANh"}, "run_in": "r²SCANh", "as_run": ["The DFT code calculated the crystal as relaxed in r²SCAN, with no atom moved and in its magnetic order, in r²SCANh, which has 10% exact exchange at every range, with the rest of exchange and correlation from r²SCAN."], "in_general": "Bands and any moments are made self-consistent in the hybrid from the ground state's magnetic order, with atoms held and without spin–orbit coupling. The less a crystal screens, the more exact exchange it needs. In our tests against 125 nonmagnetic solids' measured gaps, HSE06 was mostly nearer where PBE0 gave under 5 eV, which averaged 0.5 too wide. PBE0 was nearer above. Beyond 6.5 eV both fell short. The DFT code gives the levels and the moments, and our own scripts find the band edges among them.", "caveats": ["This follows a structure of 1991, with all the Zn in octahedra. The real crystal may have Zn and Mn mixed."]}, "notes": ["The DFT code calculated the crystal as relaxed in r²SCAN, with no atom moved and in its magnetic order, in r²SCANh, which has 10% exact exchange at every range, with the rest of exchange and correlation from r²SCAN."], "values": {"band_gap_by_r²SCANh_in_eV": 1.15}, "structure": {"cell": {"a": 6.626, "b": 4.449, "c": 6.719, "beta": 100.05}, "sites": [["Mn", "4c", 0.1672, 0, 0.3729], ["Zn", "2a", 0, 0.2421, 0], ["As", "4c", 0.2207, 0.013, 0.7603]], "relaxed_in": "r²SCAN", "starting_structure": "a calculated one from the Materials Project"}, "notes_on_the_results": {"notes": ["Band gap (r²SCANh): 1.15 eV, indirect. The least direct gap is 1.27 eV. That is in the zone of the magnetic cell, which is twice as large as the crystal's primitive cell and folds its bands. r²SCAN's own gap is 0.62 eV, and its least direct gap is 0.71 eV.", "Moments in r²SCANh: Mn 4.11 (3.95 before) μB, with a net moment of 0.00 μB per formula unit."]}, "run_times": {"this_calculation": ["r²SCANh single point (10 atoms, 50 k-points, spin-polarised): 25 s on 16 vCPUs (Intel Xeon).", "r²SCANh single point with band energies (10 atoms, 50 k-points, bands at 10 k-points, spin-polarised): 78 s on 16 vCPUs (AMD EPYC).", "Together these used 27 vCPU-minutes."]}}